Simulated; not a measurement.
{"formula": "Ra2Cu2PuSe5", "space_group": "C2/m", "property": "band gap", "method": {"name": "HSE06, without phonons or spin–orbit coupling", "program": "dft", "known_error": "We have no test on such magnets, and in our tests on four magnetic dioxides of actinides HSE06 missed the measured gap by 0.3 eV on average."}, "notes": ["Whether the gap is direct is judged in the zone of the magnetic cell, which is twice as large as the crystal's primitive cell and folds its bands.", "HSE06 with spin–orbit coupling isn't set up here for magnets.", "Spin–orbit coupling, which is left out, splits a partly filled f shell, and may change this gap markedly.", "The remaining notes are on the crystal's structure and ground state.", "Nearly all the compounds of Ra from which the hull is built are copies of like elements' compounds, so a missing competing phase is likelier than usual.", "A partly filled 5f shell has several states in r²SCAN, and a calculation can end in one that is up to 0.1 eV per atom above the lowest, with another gap and another ranking of the magnetic orders.", "r²SCAN puts the filled 5f levels of plutonium too high and the empty ones too low, so the real gap may be much wider than r²SCAN's.", "The ground state's band edges weren't searched for again with spin–orbit coupling, so its gap with that may be too wide. The ground state's two gaps alone don't show whether spin–orbit coupling has inverted the bands.", "r²SCAN+rVV10 can choose the wrong magnetic order, or give one to a crystal that really has none."], "caution": "The crystal's structure or ground state is in some doubt; see the notes after the results.", "structure": {"cell": {"a": 14.336, "b": 4.268, "c": 9.738, "beta": 115.6}, "sites": [["Ra", "4i", 0.1775, 0, 0.702], ["Cu", "4i", 0.4503, 0, 0.7092], ["Pu", "2a", 0, 0, 0], ["Se", "2d", 0, 0.5, 0.5], ["Se", "4i", 0.1417, 0, 0.31], ["Se", "4i", 0.3872, 0, 0.0612]], "relaxed_in": "r²SCAN+rVV10", "starting_structure": "a guess, made by putting other elements into another crystal's structure, with its cell estimated from like compounds, by learned potentials and a fit to DFT's volumes"}, "values": {"band_gap_eV": 0.24, "gap_type": "indirect", "least_direct_gap_eV": 0.31, "band_gap_with_spin_orbit_eV": null}, "ground_state": {"method": "r²SCAN+rVV10", "program": "dft", "energy_above_hull_meV_per_atom": 0, "band_gap_eV": 0.12, "band_gap_with_spin_orbit_eV": 0.23, "magnetic_order": "antiferromagnetic"}, "notes_on_the_results": {"notes": ["The remaining notes are on the crystal's structure and ground state.", "The ground state's moments on plutonium are the spins alone, without the orbital moments that spin–orbit coupling brings. The real moments on plutonium, and their order, may be quite different, or they may vanish.", "In its magnetic order, a distortion shifts atoms by up to 0.01 Å, which is averaged out in the structure that is given."]}, "run_times": {"this_property": ["HSE06 single point with band energies, 3 runs (20 atoms, 12 k-points, spin-polarised): from 19 min to 34 min (both of those: bands at 3 k-points) on 32 vCPUs (Intel Xeon), summing to 81 min.", "PBEsol+U single point, 2 runs (20 atoms, 6 k-points, spin-polarised): 70 s to 3.0 min each on 4 vCPUs (Intel Xeon).", "PBEsol+U search for the lowest filling of the orbitals (20 atoms, 6 k-points, spin-polarised, light settings): 13 min on 4 vCPUs (Intel Xeon).", "Together these used 44 vCPU-hours."]}}